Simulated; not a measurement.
{"title": "Cu dissolved in V₂N", "series": ["Cu in conducting nitrides, between the sites", "Cu in conducting nitrides, on a metal's site", "Cu in conducting nitrides, on a non-metal's site", "Guests in V₂N, between the sites", "Guests in V₂N, on the N site", "Guests in V₂N, on the V site"], "method": "Plane-wave PAW DFT in our DFT code, in a neutral periodic cell of the ideal crystal, of fixed size, at 0 K, with no zero-point energy or spin–orbit coupling. The learned potential PET-MAD-S 1.6 proposed starting structures, and gives none of the values. r²SCAN relaxed them with quicker settings: a 2×2×2 k-mesh, a smearing of 0.2 eV, coarser grids, larger cores for a host's late metals, and plane waves that fade out around 390 eV. r²SCAN's energies are single points at those structures, on a 6×6×6 mesh (interpolated from a coarser one) with that cutoff at 510 eV and a search for lower electronic and magnetic states, and are extrapolated from a smearing of 0.1 eV to none. PBEsol, RPBE and optB86b-vdW gave single points on the coarse mesh, with spin only where r²SCAN has moments and with those structures stretched to each one's own lattice, and take r²SCAN's correction for the mesh.", "definitions": "A solution energy is that of putting one guest atom in the crystal, and is positive where that costs energy. The guest comes from face-centred cubic Cu. A removed host atom goes to a reservoir at either of two limits. Each is where the host meets that pure element (body-centred cubic V; N₂ gas) or, if that comes first, where the other element's vacancies cost nothing. Each method has its own limits, which are named as in r²SCAN. These are outer bounds, which ignore antisites, the host's other compounds and any that the guest would form. A relaxation volume is by how much the defect would swell the crystal at a fixed shape (which the bulk modulus also assumes), from the cell's pressure. The strain energy is roughly what that swelling would take off the solution energy, and hasn't been taken off. A route's highest saddle includes the making of any vacancy, and so is its activation energy in equilibrium, along its easiest direction. Routes and sites that aren't listed aren't compared, and may be lower.", "known_errors": "These solution energies haven't been checked against measurements. Interstitials' barriers in compounds haven't been checked against measurements. In compounds, activation energies were on average 51% off the measured ones, and 9 of 10 were too high. That misses our mark for the values. In tests, a final mesh 1.6 times as dense moved 9 solution energies by 0.03 eV on average (0.9% of their size, and 0.06 eV at most). Cells of twice the size moved 15 solution energies by 0.05 eV on average (1.4% of their size, and 0.19 eV at most). VASP in our DFT code's place moved 9 solution energies by 0.01 eV on average (0.3% of their size, and 0.03 eV at most).", "host": {"name": "V₂N", "structure": "ε-Fe₂N type, a hexagonal metal with half its octahedral holes filled", "space_group": "P-31m (162)", "r²SCAN lattice constants, Å": [4.876, 4.876, 4.515], "r²SCAN bulk modulus, GPa": 287, "supercell": "108 sites, at least 10.75 Å from their images", "formation energy, eV per atom": {"r²SCAN": -1.1, "PBEsol": -1.12, "RPBE": -0.85, "optB86b-vdW": -1.1}, "r²SCAN mean Bader charges, e": {"V": 0.89, "N": -1.79}, "r²SCAN chemical potentials, in eV from the pure elements'": {"V-rich": {"V": 0.0, "N": -3.29}, "N-rich": {"V": -1.64, "N": 0.0}}}, "sites": {"on the V site": {"solution energy, eV": {"against pure V": {"r²SCAN": 2.76, "PBEsol": 2.81, "RPBE": 2.63, "optB86b-vdW": 2.75}, "V-rich": {"r²SCAN": 2.76, "PBEsol": 2.81, "RPBE": 2.63, "optB86b-vdW": 2.75}, "N-rich": {"r²SCAN": 1.12, "PBEsol": 1.12, "RPBE": 1.35, "optB86b-vdW": 1.11}}, "agreement": "r²SCAN, PBEsol, RPBE and optB86b-vdW put its value against pure V from 2.63 to 2.81 eV, a spread of 7% of r²SCAN's value.", "in r²SCAN": {"guest's nearest atoms' distances, Å": {"N": [2.04, 2.09, 2.1], "V": [2.65, 2.65]}, "guest's Bader charge, e": 0.09, "guest's Bader volume, Å³": 11.7, "guest's moment, μB": 0.0, "relaxation volume, Å³": 0.6, "those distances in the perfect crystal, Å": {"N": [1.98, 1.98, 1.98]}, "guest's distance from the site, Å": 0.14, "largest move of a host atom, Å": 0.09, "strain energy of the fixed cell, eV": 0.0, "atoms around the guest (x y z from it, Å)": "N -0.88 1.53 1.02; N -0.87 -1.37 -1.32; N 1.62 0.07 -1.32; V -1.66 0.06 2.07; V 0.78 1.47 2.07; V 0.80 -1.37 2.15; V -0.08 -2.74 -0.16; V 2.41 -1.30 -0.16; V -2.44 -1.32 -0.13; V 2.37 1.45 -0.13; V 0.78 -1.34 -2.41; V -2.48 1.48 -0.11; V -0.03 2.89 -0.11; V -1.66 0.01 -2.45; V 0.83 1.44 -2.45; N 1.58 -2.73 0.96"}}, "on the N site": {"solution energy, eV": {"against pure N": {"r²SCAN": 6.82, "PBEsol": 7.11, "RPBE": 6.08, "optB86b-vdW": 6.89}, "V-rich": {"r²SCAN": 3.54, "PBEsol": 3.73, "RPBE": 3.54, "optB86b-vdW": 3.6}, "N-rich": {"r²SCAN": 6.82, "PBEsol": 7.11, "RPBE": 6.08, "optB86b-vdW": 6.89}}, "agreement": "r²SCAN, PBEsol, RPBE and optB86b-vdW put its value against pure N from 6.08 to 7.11 eV, a spread of 15% of r²SCAN's value.", "in r²SCAN": {"guest's nearest atoms' distances, Å": {"V": [2.15, 2.15, 2.15, 2.59, 2.6, 2.6]}, "guest's Bader charge, e": -1.23, "guest's Bader volume, Å³": 15.3, "guest's moment, μB": 0.0, "relaxation volume, Å³": 10.7, "those distances in the perfect crystal, Å": {"V": [1.98, 1.98, 1.98, 1.98, 1.98, 1.98]}, "guest's distance from the site, Å": 0.9, "largest move of a host atom, Å": 0.51, "strain energy of the fixed cell, eV": 0.09, "atoms around the guest (x y z from it, Å)": "V 1.07 -1.86 -0.11; V -2.14 0.00 -0.11; V 1.07 1.86 -0.11; V 1.66 0.00 2.00; V -0.83 -1.44 2.00; V -0.83 1.44 2.00; V 1.65 0.00 -2.46; V -0.83 -1.43 -2.46; V -0.83 1.43 -2.46; N 2.49 -1.44 -1.36; N 2.49 1.44 -1.36; N 0.00 -2.88 -1.37; N -2.50 -1.44 -1.36; N 0.00 2.88 -1.37; N -2.50 1.44 -1.36; V 3.21 0.00 -0.20; V -1.61 -2.79 -0.21; V -1.61 2.79 -0.21", "each Wyckoff site's energy over the lowest, with the quicker settings, eV": [["1a", 0.0], ["2d", 0.07]]}}, "added, as an interstitial": {"solution energy, eV": {"r²SCAN": 4.81, "PBEsol": 4.92, "RPBE": 4.71, "optB86b-vdW": 4.73}, "agreement": "r²SCAN, PBEsol, RPBE and optB86b-vdW put it from 4.71 to 4.92 eV, a spread of 4% of r²SCAN's value.", "in r²SCAN": {"form": "The guest lies off the sites, 0.94 Å from the nearest. Empty or shared site: N (0.9 Å from the guest). An atom of N (3.1 Å from the guest) lies off the sites, 1.95 Å from an atom of V.", "guest's nearest atoms' distances, Å": {"V": [2.16, 2.16, 2.16, 2.6, 2.6, 2.6]}, "guest's Bader charge, e": -1.11, "guest's Bader volume, Å³": 14.8, "guest's moment, μB": 0.0, "relaxation volume, Å³": 15.3, "atoms around the guest (x y z from it, Å)": "V -1.24 -1.73 -0.39; V -0.88 1.94 -0.39; V 2.12 -0.21 -0.39; V -1.65 0.00 2.01; V 0.82 -1.43 2.01; V 0.83 1.43 2.01; V -1.61 0.00 -2.39; V 0.81 -1.39 -2.39; V 0.80 1.40 -2.39; N 0.00 0.00 3.05; N -2.54 -1.43 1.00; N 0.03 2.92 1.00; N 2.51 -1.48 1.00; N -2.49 1.45 -1.34; N 0.00 -2.88 -1.34; N 2.50 1.44 -1.34; V -3.26 0.01 -0.20; V 1.62 -2.83 -0.20; V 1.64 2.82 -0.20", "strain energy of the fixed cell, eV": 0.19}}}, "compared": {"V-rich": {"lowest of these sites": {"r²SCAN": "V site", "PBEsol": "V site", "RPBE": "V site", "optB86b-vdW": "V site"}, "each route's highest saddle over the guest on its lowest site, eV": {"as an interstitial": {"r²SCAN": 3.31, "PBEsol": 3.19, "RPBE": 3.29, "optB86b-vdW": 3.04}, "by V vacancies": {"r²SCAN": 5.19, "PBEsol": 5.51, "RPBE": 4.85, "optB86b-vdW": 5.27}}, "lowest of these routes": {"r²SCAN": "as an interstitial", "PBEsol": "as an interstitial", "RPBE": "as an interstitial", "optB86b-vdW": "as an interstitial"}}, "N-rich": {"lowest of these sites": {"r²SCAN": "V site", "PBEsol": "V site", "RPBE": "V site", "optB86b-vdW": "V site"}, "each route's highest saddle over the guest on its lowest site, eV": {"as an interstitial": {"r²SCAN": 4.96, "PBEsol": 4.87, "RPBE": 4.56, "optB86b-vdW": 4.68}, "by V vacancies": {"r²SCAN": 3.55, "PBEsol": 3.83, "RPBE": 3.58, "optB86b-vdW": 3.62}}, "lowest of these routes": {"r²SCAN": "by V vacancies", "PBEsol": "by V vacancies", "RPBE": "by V vacancies", "optB86b-vdW": "by V vacancies"}}}, "run_times": ["r²SCAN relaxation of the perfect supercell, in our DFT code (108 atoms): 55 s on 16 vCPUs (AMD EPYC).", "r²SCAN single points at the full cutoff, on the fine mesh with a search for lower electronic states, and on the coarse mesh, in our DFT code, 7 runs (108 to 109 atoms): 657 to 1,191 s each on 16 vCPUs (AMD EPYC, Intel Xeon).", "single points in PBEsol, RPBE, optB86b-vdW, in our DFT code, 4 runs (108 to 109 atoms): 103 to 821 s each on 8 vCPUs (AMD EPYC, Intel Xeon).", "relaxations of a reference crystal or molecule in each functional, in our DFT code, 8 runs (1 to 9 atoms): 6 to 49 s each on 8 vCPUs (AMD EPYC).", "a search for single sites' forms with the learned potential PET-MAD-S 1.6, which only proposes structures, 2 runs (108 atoms): 68 to 134 s each on 4 vCPUs (Intel Xeon).", "r²SCAN relaxations of one site, in our DFT code, 2 runs (108 atoms): 122 to 125 s each on 8 vCPUs (AMD EPYC).", "a search for forms and paths with the learned potential PET-MAD-S 1.6, which only proposes structures (109 atoms): 842 s on 8 vCPUs (AMD EPYC).", "a stretch of the search for the lowest path, which is many r²SCAN relaxations and elastic bands, in our DFT code, 2 runs (109 atoms): 1,692 to 3,131 s each on 16 vCPUs (AMD EPYC).", "single points in HSE06, in our DFT code (109 atoms): 47 s on one H200."]}